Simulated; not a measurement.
{"formula": "W0.641Sn0.359S2", "space_group": "R3m", "property": "random alloy", "of": {"alloy": "W1-xSnxS2", "x": 0.359}, "method": {"name": "r²SCAN+rVV10 on a special quasirandom cell of 117 atoms, at 0 K and without the entropy of mixing; the gap is HSE06's without spin–orbit coupling, self-consistent on one k-point, plus what a dense mesh adds in the end members, and with degenerate band edges averaged", "program": "The DFT code, and icet 4.0 for the arrangement"}, "notes": ["The distances are means over each shared site's 6 nearest atoms.", "The formation energy is relative to bcc W, grey Sn and orthorhombic S₈.", "Coordinates of k are in the reciprocal axes of the conventional cell."], "caution": "Some of these results are doubtful; see the notes after them.", "structure": {"cell": {"a": 3.36, "c": 18.48}, "sites": [[{"W": 0.641, "Sn": 0.359}, "3a", 0, 0, 0], ["S", "3a", 0, 0, 0.2493], ["S", "3a", 0, 0, 0.4173]], "relaxed_in": "r²SCAN+rVV10", "starting_structure": "one between the relaxed WS2 and SnS2, both begun in the structure of WS2, which is a measured one from the Crystallography Open Database"}, "values": {"band_gap_eV": 0.18, "band_gap_with_spin_orbit_eV": null, "gap_type": null, "bowing_at_this_x_eV": null, "end_members_gaps_in_this_structure_eV": {"WS2": 1.6, "SnS2": 1.28}, "mixing_energy_meV_per_atom": 172.8, "interaction_parameter_eV_per_shared_site": 2.253, "formation_energy_eV_per_atom": -0.49, "density_g_per_cm3": 6.19, "volume_Å3_per_atom": 20.07, "volume_above_vegards_law_percent": 2.1, "mean_nearest_neighbour_distances_Å": {"W–S": 2.43, "Sn–S": 2.6}}, "ground_state": {"method": "r²SCAN+rVV10", "program": "dft", "energy_above_hull_meV_per_atom": 284}, "notes_on_the_results": {"notes": ["The semilocal gap was 0.05 eV narrower at other k-points than at the end members' valleys, so the gap is too wide by about that.", "The valence top has only 2% of its weight at zone-boundary point k = (0, 0, 1.5) and the conduction bottom has only 4% of its weight near k = (0.33, 0.33, 0), unlike an end member's, so the gap counts as neither direct nor indirect. It may be narrower in a larger cell.", "The gap with spin–orbit coupling has no value, since the coupling may have inverted r²SCAN+rVV10's bands, whose gap is 0.06 eV without it. Taken as it stands, the coupling's change of −0.05 eV would give 0.13 eV.", "The bowing has no value, since a band edge is unlike the end members'. Taken as they stand, the gaps would give 7.57 eV.", "That figure is of the gap from zone-boundary point k = (0, 0, 1.5) to near k = (0.33, 0.33, 0), which is 1.64 eV in WS2 and 2.42 in SnS2.", "By a learned potential, SnS2 would distort in this structure and gain 305 meV per atom. Its energy and volume leave that out, while the alloy's cell was free to distort, so the mixing energy may be too low, and the departure from Vegard's law may be the distortion's.", "Among measured and predicted phases the hull is of WS2 (P6_3/mmc) and SnS2 (P-3m1), and lies 111 meV per atom below the end members in this structure, from which the mixing energy is taken.", "The mixing energy takes the end members on the cell's own k-points, and would be 172.8 meV per atom with them on their usual meshes. In our tests on small cells of metals, the k-points left errors of up to 4 meV per atom in the mixing energy.", "The structure is the supercell's average, in WS2's symmetry, and the atoms lie up to 0.38 Å from its sites. A learned potential took the relaxation's first steps, and DFT finished it."], "on_the_method": {"known_error": "In our tests on 27 semiconductors to which it gave under 1 eV, HSE06 missed the measured gap by 0.2 eV on average."}}, "run_times": {"this_property": ["r²SCAN+rVV10 single point, 6 runs (3 atoms): from 2 s (108 k-points) to 14 s (196 k-points, spin-polarised) on 4 vCPUs (AMD EPYC), summing to 41 s.", "r²SCAN+rVV10 single point, 3 runs: from 10 s (3 atoms, 1,872 k-points) to 7.5 min (117 atoms, 48 k-points) on 16 vCPUs (AMD EPYC), summing to 7.9 min.", "r²SCAN+rVV10 relaxation, 7 runs (3 atoms): from 5 s (722 k-points, 4 steps) to 13 s (578 k-points, 5 steps) on 4 vCPUs, summing to 68 s.", "r²SCAN+rVV10 relaxation (117 atoms, 2×2×2 k-mesh, 7 steps): 3.4 min on 16 vCPUs (AMD EPYC).", "r²SCAN+rVV10 single point with band energies, 7 runs (3 atoms): from 3 s (196 k-points, bands at 37 k-points) to 12 s (432 k-points, bands at 182 k-points) on 4 vCPUs (AMD EPYC), summing to 40 s.", "r²SCAN+rVV10 single point with band energies (117 atoms, 1 k-point, bands at 7 k-points): 77 s on 16 vCPUs (AMD EPYC).", "r²SCAN+rVV10+SOC single point with band energies, 4 runs (3 atoms): from 3 s (108 k-points, bands at 11 k-points) to 6 s (39 k-points, bands at 7 k-points) on 4 vCPUs (AMD EPYC), summing to 18 s.", "The learned potential PET-MAD, first guess at the structure, which DFT may not use (3 atoms): 18 s on 4 vCPUs (AMD EPYC).", "The learned potential PET-MAD, relaxations of the shaken end members, with the choice of their supercell (117 atoms): 3.4 min on 4 vCPUs (AMD EPYC).", "HSE06 single point with band energies, 4 runs (3 atoms, bands at 7 k-points): from 9 s (39 k-points) to 15 s (256 k-points) on 16 vCPUs (AMD EPYC), summing to 49 s.", "icet and the learned potential PET-MAD, search for a special quasirandom structure, and its relaxation to start DFT from (117 atoms): 75 s on 4 vCPUs (AMD EPYC).", "HSE06 single point with unfolded bands (117 atoms, 1 k-point, bands at 3 k-points): 29 min on 32 vCPUs (AMD EPYC).", "Together these used 20 vCPU-hours.", "Of these, the runs added for a random alloy's supercell (methods run: r²SCAN+rVV10, a learned potential, HSE06, r²SCAN+rVV10+SOC) used 20 vCPU-hours.", "A calculation may also rest on runs that weren't added for it.", "Its runs, timed or not, include those on its pure end members."]}}